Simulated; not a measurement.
{"subject": "A step of wet etching: the Ge–O bond of Ge(OGeH₃)₂(OH)–OGeH₃, attacked in water by H₃O⁺ (hydrolysis), with 3 further water molecules", "context": "The cluster is a free molecule that stands for one site of GeO₂, with no lattice to hold it. The etchant is met in acid baths. Clusters and etchants are crossed systematically, so this needn't be a workable etch, and one step's rate isn't a film's etch rate.", "cluster_smiles": "[OH][Ge:1]([O][GeH3])([O][GeH3])[O:2][GeH3]", "etchant_smiles": "[OH3+:3]", "numbered_atoms": "1 is the centre, 2 leaves it, and 3 or an atom like it attacks. Protons on N, O, S and halogens are free to move, so the names are of the starting forms.", "total_charge": 1, "method": {"search": "A learned potential (OrbMol-v2), with a correction for the solvent that we fitted to DFT, searched at random for the complexes, intermediates and saddles, with protons passing directly or by way of the other molecules. It kept only paths on which the named etchant breaks the named bond, though a water may bind the centre too, and which leave the cluster's other bonds whole. So an attack by another of the molecules, on another bond or on a capping group may be faster. Most of that search ran on a quicker network that we taught to copy the potential, which then refined the lowest. All structures are closed shells, so no path by way of radicals, or of the solid's own electrons and holes, was searched.", "structures_and_vibrations": "B3LYP-D4 in PySCF, in a C-PCM continuum of water with SMD's radii (but at least 2 Å for metals), then converged the lowest candidates, followed each saddle downhill to both its ends by relaxations in short steps, and gave the vibrations, by differences of its forces. Its basis is def2-SVP on H to F, and def2-TZVP on heavier atoms without the main groups' f functions, with diffuse functions on N, chalcogens and halogens. Every structure, vibration and energy here is from DFT or beyond. ", "energies": "Final energies are single points by PySCF, in the def2-TZVPD basis with density fitting, in SMD's continuum of water at 25 °C, with SMD18's radii for Br and I and at least 2 Å for each metal. Elements past Kr have def2's scalar-relativistic core potentials, and there is no other relativity, no spin–orbit coupling and no counterpoise correction. The second continuum is C-PCM, with 1.2 times the van der Waals radii (1.32 Å for H, and at least 2.4 Å for metals) and no surface tensions. The values in a vacuum are on the same structures. There most ions with two or more negative charges don't bind their last electrons, which only the basis holds in.", "charges_and_bond_orders": "Charges, Wiberg's bond orders (both in intrinsic atomic orbitals) and frontier levels are ωB97M-V's in SMD. Atoms are numbered by their lines in that point's own structure, and angles are in degrees.", "free_energies": "A free energy adds to each method's energy the zero-point and thermal terms of a rigid rotor and harmonic oscillator, with Grimme's free-rotor entropy for soft modes, at 1 mol/L. Each state is the lowest arrangement that was found for it, with no symmetry number or entropy of conformers, so values are for one bond. Changes of conformer and of hydrogen bonds, the moves of protons away from an intermediate's centre or within the reactants' and products' complexes, and a metal's uptake of water are all taken to be fast.", "barriers_and_rates": "The barrier is the largest rise in free energy along the path, from the separate reactants, their complex, or any intermediate that is reached before that rise's top. B3LYP-D4, with estimated thermal terms, judges which minima off the path are so reached. But where such a minimum seemed deep enough to raise the barrier, and its way in lay within about 30 kJ/mol of that top, ωB97M-V at 25 °C settles it for all methods. Every method's barrier is along the path that is lowest by ωB97M-V, which needn't be its own lowest. Rates are Eyring's, with no tunnelling or recrossing. The continuum is that of pure water at 25 °C at every temperature, which is a rough stand-in for a hot or concentrated bath, and its own entropy is counted in the energy. Bringing molecules together costs a gas's entropy here, so a barrier from the separate reactants probably grows too fast with temperature, by roughly 15 kJ/mol in 100 K, and these rates give no reliable activation energy."}, "known_errors": "These calculations missed their check against measurements, in every method. On 31 measured rates of molecules in water, ωB97M-V's barriers are 13 kJ/mol (17%) off on average, which is over a hundredfold in rate. It orders 49 of 53 clearly different pairs of molecules' rates rightly, but its differences are about as far off as the measured ones are large. Against 19 etch rates of Si, Ge and their compounds, each taken as one site's barrier, it's 27 kJ/mol (30%) off, and orders only 16 of 21 clear pairs rightly, so it doesn't predict selectivities. Its 22 activation energies are 30 kJ/mol (51%) too low on average. No molecule tested an oxidation, fluoride's attack on Si, or any bond of Si or Ge but Si–O, and nothing tested HfO₂, ZrO₂, a low-k film or any III–V compound but AlN. H₃O⁺ has to stay beside the bond, and one of its own few waters attacks, so its barrier is probably higher than in a bath. Water's own path also runs in such a bath, so a barrier above water's doesn't mean that this etchant slows the step. In our own tests, three new searches in place of the one, with an earlier and less thorough way of following them up, moved 102 barriers by 4 kJ/mol (6%) on average, 13 of them by over 10, and by at most 26. Converging and vibrating the structures again in a triple-zeta basis on every atom moved 21 smaller cases' barriers by 1.2 kJ/mol (1.4%) on average, and by at most 4. The forces leave out the grid's response. Adding it, on a finer grid, moved 34 structures' free energies by 0.3 kJ/mol on average (0.4% of a typical barrier), and by at most 3.", "separate_reactants": {"about": "The zero of every level is the cluster alone at 1 mol/L, and the etchant together with its waters at 1 mol/L, each in the continuum.", "cluster": {"centre": "Ge2", "centre's_charge": 1.75, "centre's_neighbours": [{"atoms": "Ge2–O7", "group": "O(Ge), which leaves", "length_ang": 1.76, "bond_order": 0.79, "charge": -0.94, "hydrogen_bonds_accepted": 0}, {"atoms": "Ge2–O1", "group": "OH", "length_ang": 1.778, "bond_order": 0.77, "charge": -0.87, "hydrogen_bonds_accepted": 0, "angle_from_the_leaving_atom": 104}, {"atoms": "Ge2–O3", "group": "O(Ge)", "length_ang": 1.765, "bond_order": 0.77, "charge": -0.95, "hydrogen_bonds_accepted": 0, "angle_from_the_leaving_atom": 112}, {"atoms": "Ge2–O5", "group": "O(Ge)", "length_ang": 1.765, "bond_order": 0.77, "charge": -0.95, "hydrogen_bonds_accepted": 0, "angle_from_the_leaving_atom": 112}], "highest_filled_eV": -10.648, "lowest_empty_eV": 0.566}, "etchant_with_its_waters": {"molecules": "H₃O⁺ + 3 H₂O", "highest_filled_eV": -12.24, "imaginary_modes_counted_as_real_per_cm": ["30i"]}}, "mechanism": "associative: the centre takes a new group, and the bond breaks afterwards", "lowest_path_found": [{"point": "the reactants' complex", "molecules": "Ge₄H₁₀O₄ + H₃O⁺ + 3 H₂O", "free_energy_at_25_C_kJ_per_mol": {"ωB97M-V": 20.3, "PBE0-D3(BJ)": 11.1, "r²SCAN-D4": 11.7, "LC-ωPBE-D3(BJ)": 20.4, "ωB97M-V in C-PCM": 37.9}, "energy_without_thermal_terms_by_ωB97M-V_kJ_per_mol": -58.2, "centre": "Ge2", "centre's_charge": 1.75, "centre's_neighbours": [{"atoms": "Ge2–O7", "group": "O(Ge), which leaves", "length_ang": 1.765, "bond_order": 0.77, "charge": -0.91, "hydrogen_bonds_accepted": 1}, {"atoms": "Ge2–O1", "group": "OH", "length_ang": 1.779, "bond_order": 0.77, "charge": -0.86, "hydrogen_bonds_accepted": 0, "angle_from_the_leaving_atom": 112}, {"atoms": "Ge2–O3", "group": "O(Ge)", "length_ang": 1.759, "bond_order": 0.78, "charge": -0.91, "hydrogen_bonds_accepted": 1, "angle_from_the_leaving_atom": 109}, {"atoms": "Ge2–O5", "group": "O(Ge)", "length_ang": 1.765, "bond_order": 0.77, "charge": -0.91, "hydrogen_bonds_accepted": 1, "angle_from_the_leaving_atom": 108}]}, {"point": "saddle 1", "what": "Between the two ends of its descents, Ge2–O10 forms and H31 moves from O12 to O7.", "unstable_mode_per_cm": "329i", "that_mode_mostly_changes": ["O12–H31", "O7–H31"], "free_energy_at_25_C_kJ_per_mol": {"ωB97M-V": 41.0, "PBE0-D3(BJ)": 42.7, "r²SCAN-D4": 37.2, "LC-ωPBE-D3(BJ)": 46.3, "ωB97M-V in C-PCM": 37.0}, "energy_without_thermal_terms_by_ωB97M-V_kJ_per_mol": -26.7, "centre": "Ge2", "centre's_charge": 1.73, "centre's_neighbours": [{"atoms": "Ge2–O7", "group": "OH(Ge), which leaves", "length_ang": 1.855, "bond_order": 0.58, "charge": -0.81, "hydrogen_bonds_accepted": 0}, {"atoms": "Ge2–O1", "group": "OH", "length_ang": 1.782, "bond_order": 0.76, "charge": -0.82, "hydrogen_bonds_accepted": 1, "angle_from_the_leaving_atom": 95}, {"atoms": "Ge2–O3", "group": "O(Ge)", "length_ang": 1.748, "bond_order": 0.81, "charge": -0.92, "hydrogen_bonds_accepted": 0, "angle_from_the_leaving_atom": 95}, {"atoms": "Ge2–O5", "group": "O(Ge)", "length_ang": 1.765, "bond_order": 0.76, "charge": -0.91, "hydrogen_bonds_accepted": 1, "angle_from_the_leaving_atom": 100}, {"atoms": "Ge2–O10", "group": "OH₂", "length_ang": 2.363, "bond_order": 0.2, "charge": -0.7, "hydrogen_bonds_accepted": 0, "angle_from_the_leaving_atom": 178}], "other_changing_bonds": [{"atoms": "O7–H31", "length_ang": 1.147, "bond_order": 0.48}, {"atoms": "O12–H31", "length_ang": 1.278, "bond_order": 0.36}]}, {"point": "intermediate 1", "what": "an adduct", "molecules": "Ge₄H₁₃O₅⁺ + 3 H₂O", "free_energy_at_25_C_kJ_per_mol": {"ωB97M-V": 32.5, "PBE0-D3(BJ)": 39.2, "r²SCAN-D4": 31.9, "LC-ωPBE-D3(BJ)": 39.5, "ωB97M-V in C-PCM": 33.8}, "energy_without_thermal_terms_by_ωB97M-V_kJ_per_mol": -45.3, "note": "It's the same molecule as intermediate 2, but for its conformer and any protons away from the centre, with a like group named as the one that leaves. So no saddle need be crossed between them.", "centre": "Ge2", "centre's_charge": 1.72, "centre's_neighbours": [{"atoms": "Ge2–O7", "group": "OH(Ge), which leaves", "length_ang": 1.957, "bond_order": 0.44, "charge": -0.77, "hydrogen_bonds_accepted": 0}, {"atoms": "Ge2–O1", "group": "OH", "length_ang": 1.785, "bond_order": 0.77, "charge": -0.86, "hydrogen_bonds_accepted": 0, "angle_from_the_leaving_atom": 92}, {"atoms": "Ge2–O3", "group": "O(Ge)", "length_ang": 1.778, "bond_order": 0.74, "charge": -0.92, "hydrogen_bonds_accepted": 1, "angle_from_the_leaving_atom": 92}, {"atoms": "Ge2–O5", "group": "O(Ge)", "length_ang": 1.756, "bond_order": 0.79, "charge": -0.93, "hydrogen_bonds_accepted": 0, "angle_from_the_leaving_atom": 91}, {"atoms": "Ge2–O10", "group": "OH₂", "length_ang": 2.046, "bond_order": 0.38, "charge": -0.68, "hydrogen_bonds_accepted": 0, "angle_from_the_leaving_atom": 176}]}, {"point": "intermediate 2", "what": "an adduct", "molecules": "Ge₄H₁₃O₅⁺ + 3 H₂O", "free_energy_at_25_C_kJ_per_mol": {"ωB97M-V": 34.1, "PBE0-D3(BJ)": 40.5, "r²SCAN-D4": 34.0, "LC-ωPBE-D3(BJ)": 40.9, "ωB97M-V in C-PCM": 40.5}, "energy_without_thermal_terms_by_ωB97M-V_kJ_per_mol": -46.7, "note": "It's the same molecule as intermediate 1, but for its conformer and any protons away from the centre, with a like group named as the one that leaves. So no saddle need be crossed between them.", "centre": "Ge2", "centre's_charge": 1.72, "centre's_neighbours": [{"atoms": "Ge2–O7", "group": "O(Ge), which leaves", "length_ang": 1.756, "bond_order": 0.79, "charge": -0.93, "hydrogen_bonds_accepted": 0}, {"atoms": "Ge2–O1", "group": "OH", "length_ang": 1.782, "bond_order": 0.78, "charge": -0.85, "hydrogen_bonds_accepted": 0, "angle_from_the_leaving_atom": 119}, {"atoms": "Ge2–O3", "group": "O(Ge)", "length_ang": 1.781, "bond_order": 0.74, "charge": -0.92, "hydrogen_bonds_accepted": 1, "angle_from_the_leaving_atom": 120}, {"atoms": "Ge2–O5", "group": "OH(Ge)", "length_ang": 1.963, "bond_order": 0.44, "charge": -0.77, "hydrogen_bonds_accepted": 0, "angle_from_the_leaving_atom": 92}, {"atoms": "Ge2–O11", "group": "OH₂", "length_ang": 2.044, "bond_order": 0.38, "charge": -0.68, "hydrogen_bonds_accepted": 0, "angle_from_the_leaving_atom": 93}]}, {"point": "saddle 2", "what": "Between the two ends of its descents, H28 moves from O11 to O12.", "unstable_mode_per_cm": "544i", "that_mode_mostly_changes": ["O12–H28", "O11–H28"], "free_energy_at_25_C_kJ_per_mol": {"ωB97M-V": 44.7, "PBE0-D3(BJ)": 46.0, "r²SCAN-D4": 38.3, "LC-ωPBE-D3(BJ)": 49.7, "ωB97M-V in C-PCM": 47.9}, "energy_without_thermal_terms_by_ωB97M-V_kJ_per_mol": -28.2, "note": "By ωB97M-V, with the thermal terms, it lies under a neighbouring minimum, and so is no barrier from that side.", "centre": "Ge2", "centre's_charge": 1.73, "centre's_neighbours": [{"atoms": "Ge2–O7", "group": "O(Ge), which leaves", "length_ang": 1.773, "bond_order": 0.76, "charge": -0.91, "hydrogen_bonds_accepted": 1}, {"atoms": "Ge2–O1", "group": "OH", "length_ang": 1.787, "bond_order": 0.75, "charge": -0.85, "hydrogen_bonds_accepted": 0, "angle_from_the_leaving_atom": 122}, {"atoms": "Ge2–O3", "group": "O(Ge)", "length_ang": 1.774, "bond_order": 0.76, "charge": -0.91, "hydrogen_bonds_accepted": 1, "angle_from_the_leaving_atom": 117}, {"atoms": "Ge2–O5", "group": "OH(Ge)", "length_ang": 2.064, "bond_order": 0.35, "charge": -0.75, "hydrogen_bonds_accepted": 0, "angle_from_the_leaving_atom": 90}, {"atoms": "Ge2–O11", "group": "OH₂", "length_ang": 1.931, "bond_order": 0.5, "charge": -0.74, "hydrogen_bonds_accepted": 0, "angle_from_the_leaving_atom": 91}], "other_changing_bonds": [{"atoms": "O11–H28", "length_ang": 1.18, "bond_order": 0.45}, {"atoms": "O12–H28", "length_ang": 1.242, "bond_order": 0.39}]}, {"point": "intermediate 3", "what": "an adduct", "molecules": "Ge₄H₁₂O₅ + H₃O⁺ + 2 H₂O", "energy_without_thermal_terms_by_ωB97M-V_kJ_per_mol": -31.6, "note": "It's the same molecule as intermediate 4, but for its conformer and any protons away from the centre, with a like group named as the one that leaves. So no saddle need be crossed between them.", "centre": "Ge2", "centre's_charge": 1.72, "centre's_neighbours": [{"atoms": "Ge2–O7", "group": "O(Ge), which leaves", "length_ang": 1.782, "bond_order": 0.75, "charge": -0.91, "hydrogen_bonds_accepted": 1}, {"atoms": "Ge2–O1", "group": "OH", "length_ang": 1.793, "bond_order": 0.74, "charge": -0.86, "hydrogen_bonds_accepted": 0, "angle_from_the_leaving_atom": 119}, {"atoms": "Ge2–O3", "group": "O(Ge)", "length_ang": 1.779, "bond_order": 0.75, "charge": -0.91, "hydrogen_bonds_accepted": 1, "angle_from_the_leaving_atom": 117}, {"atoms": "Ge2–O5", "group": "OH(Ge)", "length_ang": 2.138, "bond_order": 0.3, "charge": -0.76, "hydrogen_bonds_accepted": 0, "angle_from_the_leaving_atom": 87}, {"atoms": "Ge2–O11", "group": "OH", "length_ang": 1.869, "bond_order": 0.6, "charge": -0.82, "hydrogen_bonds_accepted": 1, "angle_from_the_leaving_atom": 97}]}, {"point": "intermediate 4", "what": "an adduct", "molecules": "Ge₄H₁₂O₅ + H₃O⁺ + 2 H₂O", "free_energy_at_25_C_kJ_per_mol": {"ωB97M-V": 44.8, "PBE0-D3(BJ)": 45.4, "r²SCAN-D4": 38.2, "LC-ωPBE-D3(BJ)": 50.1, "ωB97M-V in C-PCM": 45.2}, "energy_without_thermal_terms_by_ωB97M-V_kJ_per_mol": -33.4, "note": "It's the same molecule as intermediate 3, but for its conformer and any protons away from the centre, with a like group named as the one that leaves. So no saddle need be crossed between them.", "centre": "Ge2", "centre's_charge": 1.72, "centre's_neighbours": [{"atoms": "Ge2–O7", "group": "OH(Ge), which leaves", "length_ang": 2.205, "bond_order": 0.28, "charge": -0.78, "hydrogen_bonds_accepted": 0}, {"atoms": "Ge2–O1", "group": "OH", "length_ang": 1.794, "bond_order": 0.74, "charge": -0.82, "hydrogen_bonds_accepted": 1, "angle_from_the_leaving_atom": 85}, {"atoms": "Ge2–O3", "group": "O(Ge)", "length_ang": 1.783, "bond_order": 0.72, "charge": -0.91, "hydrogen_bonds_accepted": 1, "angle_from_the_leaving_atom": 82}, {"atoms": "Ge2–O5", "group": "O(Ge)", "length_ang": 1.828, "bond_order": 0.64, "charge": -0.9, "hydrogen_bonds_accepted": 1, "angle_from_the_leaving_atom": 178}, {"atoms": "Ge2–O11", "group": "OH", "length_ang": 1.786, "bond_order": 0.76, "charge": -0.85, "hydrogen_bonds_accepted": 0, "angle_from_the_leaving_atom": 84}]}, {"point": "saddle 3", "what": "Between the two ends of its descents, Ge2–O7 breaks.", "unstable_mode_per_cm": "62i", "that_mode_mostly_changes": ["Ge2–O7"], "free_energy_at_25_C_kJ_per_mol": {"ωB97M-V": 45.0, "PBE0-D3(BJ)": 45.2, "r²SCAN-D4": 39.3, "LC-ωPBE-D3(BJ)": 50.4, "ωB97M-V in C-PCM": 45.7}, "energy_without_thermal_terms_by_ωB97M-V_kJ_per_mol": -32.2, "centre": "Ge2", "centre's_charge": 1.73, "centre's_neighbours": [{"atoms": "Ge2–O7", "group": "OH(Ge), which leaves", "length_ang": 2.438, "bond_order": 0.17, "charge": -0.81, "hydrogen_bonds_accepted": 0}, {"atoms": "Ge2–O1", "group": "OH", "length_ang": 1.785, "bond_order": 0.75, "charge": -0.82, "hydrogen_bonds_accepted": 1, "angle_from_the_leaving_atom": 81}, {"atoms": "Ge2–O3", "group": "O(Ge)", "length_ang": 1.774, "bond_order": 0.74, "charge": -0.9, "hydrogen_bonds_accepted": 1, "angle_from_the_leaving_atom": 80}, {"atoms": "Ge2–O5", "group": "O(Ge)", "length_ang": 1.803, "bond_order": 0.68, "charge": -0.9, "hydrogen_bonds_accepted": 1, "angle_from_the_leaving_atom": 177}, {"atoms": "Ge2–O11", "group": "OH", "length_ang": 1.779, "bond_order": 0.77, "charge": -0.85, "hydrogen_bonds_accepted": 0, "angle_from_the_leaving_atom": 80}]}, {"point": "the products' complex", "molecules": "Ge₃H₈O₄ + GeH₄O + H₃O⁺ + 2 H₂O", "free_energy_at_25_C_kJ_per_mol": {"ωB97M-V": 26.0, "PBE0-D3(BJ)": 17.0, "r²SCAN-D4": 16.7, "LC-ωPBE-D3(BJ)": 26.0, "ωB97M-V in C-PCM": 38.1}, "energy_without_thermal_terms_by_ωB97M-V_kJ_per_mol": -44.5, "centre": "Ge2", "centre's_charge": 1.77, "centre's_neighbours": [{"atoms": "Ge2–O7", "group": "OH(Ge), which leaves", "length_ang": 3.741, "bond_order": 0, "charge": -0.82, "hydrogen_bonds_accepted": 1}, {"atoms": "Ge2–O1", "group": "OH", "length_ang": 1.777, "bond_order": 0.78, "charge": -0.86, "hydrogen_bonds_accepted": 0}, {"atoms": "Ge2–O3", "group": "O(Ge)", "length_ang": 1.757, "bond_order": 0.79, "charge": -0.91, "hydrogen_bonds_accepted": 1}, {"atoms": "Ge2–O5", "group": "O(Ge)", "length_ang": 1.761, "bond_order": 0.78, "charge": -0.91, "hydrogen_bonds_accepted": 1}, {"atoms": "Ge2–O11", "group": "OH", "length_ang": 1.783, "bond_order": 0.74, "charge": -0.82, "hydrogen_bonds_accepted": 1}], "imaginary_modes_counted_as_real_per_cm": ["6i"]}], "barrier": {"at_25_C_kJ_per_mol": {"ωB97M-V": 45.0, "PBE0-D3(BJ)": 46.0, "r²SCAN-D4": 39.3, "LC-ωPBE-D3(BJ)": 50.4, "ωB97M-V in C-PCM": 47.9}, "range_over_the_methods_kJ_per_mol": 11.1, "that_range_as_percent_of_ωB97M-V's_barrier": 25, "by_ωB97M-V_it_runs": "from the separate reactants to saddle 3", "its_parts_by_ωB97M-V_kJ_per_mol": {"energy_in_a_vacuum": -114.3, "the_continuum": 82.1, "zero_point_energy": 13.5, "thermal_enthalpy": -7.0, "minus_T_times_entropy": 70.7}, "the_same_rise_by_the_structures'_B3LYP-D4_kJ_per_mol": 41.0}, "rates": [{"celsius": 25, "barrier_by_ωB97M-V_kJ_per_mol": 45.0, "log10_of_the_rate_per_second_with_1_mol_per_L_of_etchant": {"ωB97M-V": 4.9, "PBE0-D3(BJ)": 4.7, "r²SCAN-D4": 5.9, "LC-ωPBE-D3(BJ)": 4.0, "ωB97M-V in C-PCM": 4.4}, "log10_of_the_dilute_rate_constant_from_the_separate_reactants_by_ωB97M-V_L_per_mol_s": 4.9}, {"celsius": 80, "barrier_by_ωB97M-V_kJ_per_mol": 57.4, "log10_of_the_rate_per_second_with_1_mol_per_L_of_etchant": {"ωB97M-V": 4.4, "PBE0-D3(BJ)": 4.3, "r²SCAN-D4": 5.2, "LC-ωPBE-D3(BJ)": 3.6, "ωB97M-V in C-PCM": 4.0}}, {"celsius": 160, "barrier_by_ωB97M-V_kJ_per_mol": 75.1, "log10_of_the_rate_per_second_with_1_mol_per_L_of_etchant": {"ωB97M-V": 3.9, "PBE0-D3(BJ)": 3.8, "r²SCAN-D4": 4.6, "LC-ωPBE-D3(BJ)": 3.2, "ωB97M-V in C-PCM": 3.6}}], "another_path": {"mechanism": "associative: the centre takes a new group, and the bond breaks afterwards", "points": ["the reactants' complex", "saddle 1", "intermediate 1", {"point": "saddle 4", "what": "Between the two ends of its descents, H24 moves from O10 to O9.", "unstable_mode_per_cm": "581i", "that_mode_mostly_changes": ["O10–H24", "O9–H24"], "free_energy_at_25_C_kJ_per_mol": {"ωB97M-V": 43.4, "PBE0-D3(BJ)": 45.7, "r²SCAN-D4": 37.1, "LC-ωPBE-D3(BJ)": 47.8, "ωB97M-V in C-PCM": 48.0}, "energy_without_thermal_terms_by_ωB97M-V_kJ_per_mol": -30.9, "note": "By ωB97M-V, with the thermal terms, it lies under a neighbouring minimum, and so is no barrier from that side.", "centre": "Ge2", "centre's_charge": 1.72, "centre's_neighbours": [{"atoms": "Ge2–O7", "group": "OH(Ge), which leaves", "length_ang": 2.066, "bond_order": 0.35, "charge": -0.76, "hydrogen_bonds_accepted": 0}, {"atoms": "Ge2–O1", "group": "OH", "length_ang": 1.786, "bond_order": 0.77, "charge": -0.86, "hydrogen_bonds_accepted": 0, "angle_from_the_leaving_atom": 89}, {"atoms": "Ge2–O3", "group": "O(Ge)", "length_ang": 1.78, "bond_order": 0.72, "charge": -0.91, "hydrogen_bonds_accepted": 1, "angle_from_the_leaving_atom": 84}, {"atoms": "Ge2–O5", "group": "O(Ge)", "length_ang": 1.774, "bond_order": 0.77, "charge": -0.91, "hydrogen_bonds_accepted": 1, "angle_from_the_leaving_atom": 90}, {"atoms": "Ge2–O10", "group": "OH", "length_ang": 1.914, "bond_order": 0.51, "charge": -0.75, "hydrogen_bonds_accepted": 1, "angle_from_the_leaving_atom": 174}], "other_changing_bonds": [{"atoms": "O9–H24", "length_ang": 1.204, "bond_order": 0.42}, {"atoms": "O10–H24", "length_ang": 1.216, "bond_order": 0.41}]}, "intermediate 4", {"point": "saddle 5", "what": "Between the two ends of its descents, H25 moves from O9 to O5.", "unstable_mode_per_cm": "589i", "that_mode_mostly_changes": ["O5–H25", "O9–H25"], "free_energy_at_25_C_kJ_per_mol": {"ωB97M-V": 36.5, "PBE0-D3(BJ)": 38.2, "r²SCAN-D4": 30.5, "LC-ωPBE-D3(BJ)": 40.9, "ωB97M-V in C-PCM": 35.7}, "energy_without_thermal_terms_by_ωB97M-V_kJ_per_mol": -31.7, "note": "By ωB97M-V, with the thermal terms, it lies under a neighbouring minimum, and so is no barrier from that side.", "centre": "Ge2", "centre's_charge": 1.73, "centre's_neighbours": [{"atoms": "Ge2–O7", "group": "OH(Ge), which leaves", "length_ang": 2.088, "bond_order": 0.35, "charge": -0.77, "hydrogen_bonds_accepted": 0}, {"atoms": "Ge2–O1", "group": "OH", "length_ang": 1.792, "bond_order": 0.74, "charge": -0.82, "hydrogen_bonds_accepted": 1, "angle_from_the_leaving_atom": 88}, {"atoms": "Ge2–O3", "group": "O(Ge)", "length_ang": 1.781, "bond_order": 0.72, "charge": -0.91, "hydrogen_bonds_accepted": 1, "angle_from_the_leaving_atom": 84}, {"atoms": "Ge2–O5", "group": "O(Ge)", "length_ang": 1.87, "bond_order": 0.56, "charge": -0.84, "hydrogen_bonds_accepted": 1, "angle_from_the_leaving_atom": 179}, {"atoms": "Ge2–O11", "group": "OH", "length_ang": 1.785, "bond_order": 0.76, "charge": -0.85, "hydrogen_bonds_accepted": 0, "angle_from_the_leaving_atom": 88}], "other_changing_bonds": [{"atoms": "O5–H25", "length_ang": 1.219, "bond_order": 0.41}, {"atoms": "O9–H25", "length_ang": 1.198, "bond_order": 0.43}]}, {"point": "intermediate 5", "what": "an adduct", "molecules": "Ge₄H₁₃O₅⁺ + 3 H₂O", "free_energy_at_25_C_kJ_per_mol": {"ωB97M-V": 24.6, "PBE0-D3(BJ)": 31.8, "r²SCAN-D4": 26.6, "LC-ωPBE-D3(BJ)": 29.6, "ωB97M-V in C-PCM": 22.8}, "energy_without_thermal_terms_by_ωB97M-V_kJ_per_mol": -43.8, "centre": "Ge2", "centre's_charge": 1.73, "centre's_neighbours": [{"atoms": "Ge2–O7", "group": "OH(Ge), which leaves", "length_ang": 1.977, "bond_order": 0.44, "charge": -0.78, "hydrogen_bonds_accepted": 0}, {"atoms": "Ge2–O1", "group": "OH", "length_ang": 1.785, "bond_order": 0.76, "charge": -0.86, "hydrogen_bonds_accepted": 0, "angle_from_the_leaving_atom": 92}, {"atoms": "Ge2–O3", "group": "O(Ge)", "length_ang": 1.779, "bond_order": 0.72, "charge": -0.91, "hydrogen_bonds_accepted": 1, "angle_from_the_leaving_atom": 87}, {"atoms": "Ge2–O5", "group": "OH(Ge)", "length_ang": 1.95, "bond_order": 0.45, "charge": -0.78, "hydrogen_bonds_accepted": 0, "angle_from_the_leaving_atom": 178}, {"atoms": "Ge2–O11", "group": "OH", "length_ang": 1.786, "bond_order": 0.75, "charge": -0.85, "hydrogen_bonds_accepted": 0, "angle_from_the_leaving_atom": 92}]}, {"point": "saddle 6", "what": "Between the two ends of its descents, Ge2–O7 breaks and H25 moves from O5 to O9.", "unstable_mode_per_cm": "86i", "that_mode_mostly_changes": ["Ge2–O7"], "free_energy_at_25_C_kJ_per_mol": {"ωB97M-V": 49.1, "PBE0-D3(BJ)": 49.6, "r²SCAN-D4": 47.0, "LC-ωPBE-D3(BJ)": 54.0, "ωB97M-V in C-PCM": 53.2}, "energy_without_thermal_terms_by_ωB97M-V_kJ_per_mol": -17.3, "centre": "Ge2", "centre's_charge": 1.76, "centre's_neighbours": [{"atoms": "Ge2–O7", "group": "OH(Ge), which leaves", "length_ang": 2.868, "bond_order": 0.07, "charge": -0.86, "hydrogen_bonds_accepted": 1}, {"atoms": "Ge2–O1", "group": "OH", "length_ang": 1.765, "bond_order": 0.81, "charge": -0.86, "hydrogen_bonds_accepted": 0, "angle_from_the_leaving_atom": 67}, {"atoms": "Ge2–O3", "group": "O(Ge)", "length_ang": 1.759, "bond_order": 0.78, "charge": -0.9, "hydrogen_bonds_accepted": 1, "angle_from_the_leaving_atom": 81}, {"atoms": "Ge2–O5", "group": "OH(Ge)", "length_ang": 1.833, "bond_order": 0.61, "charge": -0.79, "hydrogen_bonds_accepted": 0, "angle_from_the_leaving_atom": 168}, {"atoms": "Ge2–O11", "group": "OH", "length_ang": 1.757, "bond_order": 0.82, "charge": -0.86, "hydrogen_bonds_accepted": 0, "angle_from_the_leaving_atom": 86}], "other_changing_bonds": [{"atoms": "O5–H25", "length_ang": 1.093, "bond_order": 0.54}, {"atoms": "O9–H25", "length_ang": 1.367, "bond_order": 0.29}]}, "the products' complex"], "barrier_at_25_C_kJ_per_mol": {"ωB97M-V": 49.1, "PBE0-D3(BJ)": 49.6, "r²SCAN-D4": 47.0, "LC-ωPBE-D3(BJ)": 54.0, "ωB97M-V in C-PCM": 53.2}}, "net_reaction": {"about": "That bond's reaction with the neutral reagent, between separate molecules in the continuum with no explicit water, each at 1 mol/L but for water, which is pure. Against eight measured equilibria, ωB97M-V's net reactions are 28 kJ/mol (109%) too favourable for the four in which HF replaces a borate's OH, and 6 (47%) off on average for the rest.", "smiles": "O + [OH][Ge]([O][GeH3])([O][GeH3])[O][GeH3] >> [OH][GeH3] + [OH][Ge]([OH])([O][GeH3])[O][GeH3]", "free_energy_at_25_C_kJ_per_mol": {"ωB97M-V": -2.0, "PBE0-D3(BJ)": -1.8, "r²SCAN-D4": -4.1, "LC-ωPBE-D3(BJ)": 1.1, "ωB97M-V in C-PCM": -1.7}, "energy_without_thermal_terms_by_ωB97M-V_kJ_per_mol": 16.3}, "other_saddles_or_held_points": {"about": "These are the structures' own B3LYP-D4 energies, with no thermal terms, above the reactants' complex. None is on the paths above.", "list": [{"between": ["the products' complex", "intermediate 1"], "is_a_saddle": true, "energy_kJ_per_mol": 47.3, "changing_bonds_ang": ["Ge–O 2.12", "O–H 1.04", "O–H 1.14", "O–H 1.51", "O–H 1.30"]}]}, "starts_in_the_search": 9498, "series": ["Ge(OH)–OGeH₃, with OH or OGeH₃ on the centre, in which what changes is the number of OGeH₃ groups on the centre", "Ge(OGeH₃)₂(OH)–OGeH₃ with each etchant"], "structures_ang": {"the separate cluster": ["O -1.548 -0.489 -2.768", "Ge -0.684 -0.200 -1.242", "O -0.814 1.510 -0.822", "Ge 0.299 2.519 0.217", "O 1.008 -0.665 -1.431", "Ge 2.173 -1.325 -0.189", "O -1.523 -1.223 -0.080", "Ge -1.664 -1.020 1.730", "H -1.151 -0.009 -3.512", "H -0.377 3.896 0.221", "H 0.344 1.874 1.610", "H 1.679 2.535 -0.457", "H 2.332 -0.262 0.908", "H 3.459 -1.544 -0.996", "H 1.581 -2.634 0.355", "H -0.241 -1.040 2.308", "H -2.496 -2.236 2.153", "H -2.378 0.314 1.994"], "the reactants' complex": ["O 0.298 -1.738 -2.539", "Ge 0.112 -0.760 -1.064", "O 1.107 0.673 -1.287", "Ge 0.883 2.036 -2.504", "O 0.662 -1.630 0.371", "Ge 2.345 -2.284 0.721", "O -1.564 -0.275 -0.800", "Ge -3.027 -1.355 -0.527", "O -0.154 1.648 2.226", "O -1.767 2.196 0.313", "O -0.632 -0.837 2.621", "O 2.130 1.589 1.062", "H -0.258 -2.535 -2.526", "H -0.205 1.579 -3.483", "H 0.468 3.254 -1.670", "H 2.262 2.196 -3.155", "H 2.916 -1.368 1.812", "H 3.132 -2.212 -0.594", "H 2.102 -3.717 1.210", "H -3.264 -1.370 0.989", "H -2.659 -2.736 -1.087", "H -4.150 -0.658 -1.303", "H -0.800 1.928 1.474", "H 0.788 1.641 1.808", "H -0.378 0.664 2.435", "H -1.384 2.846 -0.298", "H -1.737 1.332 -0.173", "H -0.204 -1.210 1.808", "H -1.577 -1.031 2.523", "H 1.853 1.225 0.183", "H 2.700 0.908 1.452"], "saddle 1": ["O -1.025 1.689 -0.478", "Ge 0.104 0.311 -0.479", "O 1.730 0.504 -1.093", "Ge 2.604 0.003 -2.615", "O -0.670 -1.274 -0.417", "Ge 0.047 -2.900 -0.882", "O 0.594 0.510 1.299", "Ge 2.339 0.562 1.940", "O -2.358 2.658 1.740", "O -0.494 0.139 -2.758", "O -2.498 -1.517 1.631", "O -1.248 0.494 2.874", "H -1.499 1.782 -1.320", "H 4.076 0.151 -2.205", "H 2.221 -1.445 -2.938", "H 2.203 0.988 -3.722", "H 1.517 -2.888 -0.442", "H -0.117 -3.036 -2.401", "H -0.816 -3.890 -0.092", "H 3.016 -0.716 1.440", "H 2.956 1.851 1.395", "H 2.109 0.584 3.454", "H -1.730 1.326 2.612", "H -1.908 -1.459 0.841", "H -1.983 3.510 2.008", "H -1.378 -0.238 -2.896", "H -0.462 0.942 -3.304", "H -1.886 2.416 0.909", "H -3.384 -1.301 1.304", "H -1.808 -0.254 2.519", "H -0.251 0.497 2.075"], "intermediate 1": ["O -1.343 0.802 1.583", "Ge -0.293 -0.329 0.686", "O 1.098 0.290 -0.232", "Ge 1.603 -0.279 -1.903", "O -0.548 -2.058 0.855", "Ge 0.683 -3.377 1.139", "O -1.458 -0.276 -0.886", "Ge -2.438 -1.652 -1.672", "O 0.706 2.967 -0.048", "O 0.938 -0.251 2.317", "O 1.662 2.249 2.525", "O -1.551 2.218 -1.608", "H -2.140 1.010 1.070", "H 1.184 -1.747 -2.034", "H 3.124 -0.083 -1.891", "H 0.897 0.633 -2.915", "H 0.107 -4.575 0.375", "H 0.737 -3.612 2.656", "H 2.027 -2.897 0.572", "H -3.135 -0.933 -2.830", "H -3.390 -2.143 -0.580", "H -1.400 -2.684 -2.111", "H 1.297 2.659 1.708", "H 0.995 2.035 -0.211", "H 1.340 3.525 -0.523", "H 0.509 -0.539 3.141", "H -1.551 0.662 -1.268", "H 1.246 0.707 2.469", "H 1.225 2.707 3.260", "H -1.336 2.374 -2.541", "H -0.794 2.599 -1.104"], "intermediate 2": ["O -1.609 0.879 1.345", "Ge -0.102 0.054 0.871", "O 0.816 0.584 -0.560", "Ge 1.540 -0.527 -1.830", "O -1.090 -1.283 -0.172", "Ge -1.233 -3.119 0.102", "O 0.563 -1.181 1.927", "Ge 2.299 -1.682 2.191", "O -0.012 3.770 0.741", "O -0.908 2.430 -1.575", "O 0.765 1.578 1.921", "O -2.428 0.065 -1.946", "H -2.382 0.414 0.986", "H 1.968 -1.816 -1.120", "H 0.462 -0.764 -2.896", "H 2.725 0.289 -2.363", "H 0.192 -3.654 -0.024", "H -2.166 -3.547 -1.034", "H -1.840 -3.274 1.498", "H 2.424 -1.841 3.712", "H 2.476 -3.009 1.441", "H 3.191 -0.563 1.632", "H -0.433 3.433 -0.083", "H -0.720 4.221 1.227", "H -1.640 -0.865 -0.917", "H -0.636 2.866 -2.397", "H -0.170 1.815 -1.341", "H 0.496 2.472 1.515", "H 1.737 1.548 1.909", "H -1.980 0.942 -1.902", "H -2.305 -0.236 -2.859"], "saddle 2": ["O 2.442 0.042 0.421", "Ge 0.662 -0.037 0.283", "O -0.323 1.408 0.587", "Ge -0.131 3.078 -0.151", "O 1.079 0.656 -1.616", "Ge 2.713 1.036 -2.453", "O -0.159 -1.442 -0.420", "Ge 0.339 -2.385 -1.915", "O -2.471 1.342 2.286", "O -2.525 -2.392 0.558", "O 0.434 -0.742 2.066", "O -1.829 -1.178 2.809", "H 2.760 -0.359 1.245", "H -0.945 3.952 0.812", "H 1.364 3.420 -0.151", "H -0.734 3.040 -1.561", "H 2.259 1.508 -3.838", "H 3.476 -0.287 -2.464", "H 3.345 2.131 -1.597", "H -0.347 -3.739 -1.694", "H 1.870 -2.476 -1.913", "H -0.211 -1.637 -3.137", "H -2.208 -1.718 2.056", "H -2.229 -0.267 2.699", "H -1.717 1.395 1.646", "H -1.674 -2.078 0.161", "H -2.471 -3.360 0.545", "H -0.659 -0.974 2.444", "H 0.847 -0.182 2.744", "H 0.311 0.758 -2.202", "H -3.268 1.484 1.754"], "intermediate 3": ["O 2.487 0.123 0.273", "Ge 0.703 -0.050 0.334", "O -0.356 1.367 0.512", "Ge -0.143 3.029 -0.234", "O 0.973 0.546 -1.702", "Ge 2.518 0.975 -2.651", "O -0.053 -1.537 -0.293", "Ge 0.308 -2.436 -1.848", "O -2.676 1.217 1.902", "O -2.101 -2.653 1.087", "O 0.585 -0.497 2.145", "O -1.768 -0.932 2.954", "H 2.871 0.008 1.156", "H -0.948 3.922 0.720", "H 1.355 3.354 -0.236", "H -0.747 2.991 -1.645", "H 1.977 1.304 -4.047", "H 3.382 -0.284 -2.609", "H 3.125 2.178 -1.930", "H -0.260 -3.832 -1.555", "H 1.828 -2.445 -2.050", "H -0.442 -1.734 -2.988", "H -2.031 -1.657 2.277", "H -2.241 -0.078 2.640", "H -1.840 1.332 1.377", "H -1.373 -2.265 0.533", "H -2.911 -2.543 0.564", "H -0.771 -0.749 2.700", "H 1.110 -1.287 2.350", "H 0.161 0.645 -2.224", "H -2.723 1.987 2.489"], "intermediate 4": ["O -1.169 1.586 0.300", "Ge -0.041 0.321 0.887", "O -0.134 -1.226 0.004", "Ge 0.891 -2.709 0.341", "O 1.423 1.052 0.073", "Ge 3.091 1.297 0.777", "O -1.813 -0.502 1.909", "Ge -2.950 -1.763 1.146", "O 1.035 1.339 -2.389", "O -0.851 3.045 -1.984", "O 0.657 0.363 2.530", "O -0.360 -0.802 -2.680", "H -2.090 1.380 0.527", "H 0.311 -3.753 -0.618", "H 2.344 -2.335 0.016", "H 0.693 -3.066 1.820", "H 3.916 1.744 -0.438", "H 2.989 2.389 1.851", "H 3.567 -0.046 1.347", "H -3.196 -1.302 -0.293", "H -2.199 -3.090 1.254", "H -4.203 -1.696 2.028", "H 0.519 0.484 -2.621", "H -0.337 -1.044 -1.719", "H 1.280 1.218 -1.375", "H -0.557 3.949 -1.788", "H -1.032 2.625 -1.107", "H -2.265 0.088 2.536", "H 0.082 -0.086 3.170", "H 0.065 -1.540 -3.144", "H 0.335 2.081 -2.364"], "saddle 3": ["O -1.149 1.563 0.343", "Ge 0.068 0.358 0.848", "O -0.092 -1.196 0.007", "Ge 0.839 -2.730 0.409", "O 1.497 1.117 0.052", "Ge 3.189 1.325 0.724", "O -1.881 -0.551 1.996", "Ge -3.016 -1.740 1.154", "O 1.025 1.409 -2.427", "O -0.943 2.992 -1.982", "O 0.670 0.325 2.521", "O -0.243 -0.802 -2.695", "H -2.040 1.297 0.624", "H 0.260 -3.746 -0.580", "H 2.323 -2.425 0.164", "H 0.540 -3.066 1.875", "H 3.984 1.802 -0.497", "H 3.109 2.381 1.834", "H 3.650 -0.044 1.241", "H -3.243 -1.205 -0.264", "H -2.280 -3.081 1.180", "H -4.298 -1.740 2.000", "H 0.556 0.520 -2.645", "H -0.241 -1.036 -1.732", "H 1.315 1.302 -1.440", "H -0.697 3.913 -1.806", "H -1.100 2.583 -1.096", "H -2.351 0.036 2.610", "H 0.042 -0.146 3.094", "H 0.231 -1.522 -3.140", "H 0.275 2.108 -2.372"], "the products' complex": ["O 2.422 -0.936 -2.128", "Ge 1.237 -0.348 -0.941", "O -0.349 -0.826 -1.526", "Ge -1.204 -0.435 -3.111", "O 1.286 1.398 -0.717", "Ge 2.620 2.470 -0.036", "O -2.064 -1.354 0.502", "Ge -1.596 -2.858 1.451", "O 0.578 0.525 2.714", "O -1.738 0.871 1.649", "O 1.518 -1.044 0.676", "O -1.188 2.452 -0.300", "H 3.335 -0.709 -1.887", "H -0.198 -0.711 -4.235", "H -1.621 1.040 -3.033", "H -2.391 -1.401 -3.094", "H 3.518 1.573 0.825", "H 3.348 3.052 -1.255", "H 1.853 3.523 0.769", "H -2.885 -3.680 1.571", "H -0.505 -3.565 0.636", "H -1.092 -2.358 2.812", "H -0.288 2.112 -0.535", "H 0.549 0.046 3.556", "H -1.462 -1.219 -0.273", "H -1.921 -0.055 1.204", "H -0.839 0.763 2.132", "H 0.972 -0.104 2.062", "H 1.415 -2.010 0.711", "H -1.570 1.528 0.876", "H -1.741 2.259 -1.074"], "saddle 4": ["O -1.547 2.454 -0.030", "Ge -0.620 0.929 -0.077", "O 0.518 0.398 1.184", "Ge 1.629 1.473 2.171", "O -0.966 -0.265 -1.343", "Ge -1.742 -1.917 -1.147", "O -2.043 0.063 1.144", "Ge -1.761 -0.630 2.862", "O 2.431 0.308 -1.929", "O 0.767 1.824 -1.047", "O 2.147 -1.508 -0.005", "O 0.533 -0.355 -3.654", "H -2.358 2.371 0.497", "H 2.958 1.545 1.406", "H 0.941 2.839 2.299", "H 1.755 0.732 3.506", "H -3.249 -1.707 -0.946", "H -1.421 -2.583 -2.492", "H -1.072 -2.624 0.037", "H -0.808 -1.806 2.670", "H -1.194 0.528 3.683", "H -3.181 -1.039 3.271", "H -2.978 0.139 0.889", "H 1.640 1.099 -1.485", "H -0.074 -0.304 -2.875", "H 0.442 2.394 -1.762", "H 1.901 -0.059 -2.693", "H 2.913 -1.681 0.563", "H 1.552 -0.930 0.528", "H 0.443 -1.263 -3.983", "H 2.445 -0.425 -1.242"], "saddle 5": ["O -1.211 1.642 0.162", "Ge -0.217 0.329 0.869", "O -0.244 -1.228 0.004", "Ge 0.989 -2.575 0.170", "O 1.346 0.998 0.089", "Ge 3.018 1.148 0.851", "O -1.964 -0.393 1.756", "Ge -2.862 -1.967 1.296", "O 1.152 1.266 -2.303", "O -0.605 3.231 -1.991", "O 0.479 0.469 2.507", "O -0.541 -0.739 -2.695", "H -2.158 1.500 0.320", "H 0.276 -3.778 -0.455", "H 2.234 -2.142 -0.618", "H 1.271 -2.748 1.669", "H 3.903 1.482 -0.356", "H 2.936 2.289 1.870", "H 3.348 -0.208 1.482", "H -3.166 -1.850 -0.198", "H -1.907 -3.100 1.664", "H -4.109 -1.899 2.185", "H 0.563 0.501 -2.578", "H -0.527 -0.996 -1.742", "H 1.291 1.121 -1.122", "H -0.231 4.077 -1.703", "H -0.871 2.765 -1.162", "H -2.441 0.183 2.376", "H -0.095 0.065 3.177", "H -0.219 -1.517 -3.175", "H 0.563 2.075 -2.349"], "intermediate 5": ["O -1.162 1.715 0.407", "Ge -0.104 0.286 0.562", "O 0.061 -0.743 -0.880", "Ge 1.525 -1.711 -1.401", "O 1.411 1.417 0.084", "Ge 3.125 1.476 0.818", "O -1.622 -0.863 1.096", "Ge -2.214 -2.385 0.196", "O 1.128 2.410 -2.282", "O -2.963 -0.154 3.219", "O 0.772 -0.067 2.077", "O -0.804 0.662 -3.085", "H -2.093 1.465 0.514", "H 2.515 -0.728 -2.040", "H 2.092 -2.385 -0.144", "H 0.940 -2.708 -2.408", "H 2.947 2.119 2.193", "H 3.615 0.029 0.857", "H 3.871 2.356 -0.190", "H -2.687 -1.908 -1.177", "H -1.020 -3.339 0.162", "H -3.354 -2.861 1.105", "H 0.418 1.835 -2.669", "H 1.910 2.262 -2.836", "H 1.340 1.820 -0.852", "H -2.875 0.802 3.366", "H -2.615 -0.561 4.029", "H -2.139 -0.602 1.924", "H 0.309 -0.733 2.608", "H -1.701 1.004 -2.953", "H -0.626 0.091 -2.300"], "saddle 6": ["O -1.400 1.804 0.043", "Ge -0.002 0.787 0.396", "O 0.098 -0.627 -0.644", "Ge 1.071 -2.169 -0.378", "O 1.360 1.890 -0.141", "Ge 2.976 2.290 0.753", "O -2.484 -0.476 1.082", "Ge -3.026 -1.719 -0.142", "O 1.196 2.439 -2.531", "O -0.991 -1.473 3.208", "O 0.464 0.533 2.072", "O -0.145 0.246 -3.243", "H -2.178 1.289 0.342", "H 2.549 -1.754 -0.371", "H 0.615 -2.758 0.962", "H 0.681 -3.021 -1.588", "H 2.533 3.083 1.981", "H 3.592 0.926 1.058", "H 3.702 3.103 -0.318", "H -2.999 -0.963 -1.475", "H -2.049 -2.902 -0.099", "H -4.452 -2.150 0.246", "H 0.695 1.653 -2.901", "H 2.065 2.435 -2.964", "H 1.327 2.160 -1.199", "H -1.206 -1.440 4.154", "H -0.608 -2.353 3.058", "H -2.133 -0.887 1.901", "H -0.034 -0.195 2.523", "H -1.080 0.413 -3.439", "H -0.138 -0.164 -2.346"]}, "run_times": ["search by a learned potential (OrbMol-v2) plus a model of solvation (31 atoms): 646 s on 32 vCPUs (AMD EPYC).", "convergence of saddles, with the descents to their ends, by B3LYP-D4 in C-PCM water, in PySCF, 7 runs (31 atoms): 933 to 2,643 s each on 16 vCPUs (AMD EPYC, Intel Xeon).", "relaxation of the lowest candidates by B3LYP-D4 in C-PCM water, in PySCF, 7 runs (31 atoms): 472 to 1,156 s each on 16 vCPUs (AMD EPYC, Intel Xeon).", "vibrations by B3LYP-D4 in C-PCM water, in PySCF, 13 runs (31 atoms): 1,042 to 2,415 s each on 32 vCPUs (AMD EPYC, Intel Xeon).", "def2-TZVPD single points in PySCF, in four functionals in SMD water, and in ωB97M-V also in C-PCM and a vacuum, 14 runs (31 atoms): 875 to 1,488 s each on 8 vCPUs (AMD EPYC, Intel Xeon).", "search by a learned potential (OrbMol-v2) plus a model of solvation, 3 runs (13 to 18 atoms): 149 to 310 s each on 16 vCPUs (AMD EPYC).", "relaxation of the lowest candidates by B3LYP-D4 in C-PCM water, in PySCF, 2 runs (15 to 18 atoms): 326 to 346 s each on 8 vCPUs (AMD EPYC, Intel Xeon).", "vibrations by B3LYP-D4 in C-PCM water, in PySCF, 2 runs (15 to 18 atoms): 183 to 479 s each on 16 vCPUs (AMD EPYC).", "relaxation of the lowest candidates by B3LYP-D4 in C-PCM water, in PySCF, 3 runs (3 to 13 atoms): 17 to 107 s each on 4 vCPUs (AMD EPYC).", "vibrations by B3LYP-D4 in C-PCM water, in PySCF, 3 runs (3 to 13 atoms): 7 to 149 s each on 4 vCPUs (AMD EPYC, Intel Xeon).", "search by a learned potential (OrbMol-v2) plus a model of solvation, 2 runs (3 to 6 atoms): 10 to 14 s each on 4 vCPUs (AMD EPYC).", "def2-TZVPD single points in PySCF, in four functionals in SMD water, and in ωB97M-V also in C-PCM and a vacuum, 5 runs (3 to 18 atoms): 18 to 619 s each on 4 vCPUs (AMD EPYC)."]}